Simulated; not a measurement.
{"formula": "MgHgS2", "space_group": "R3m", "property": "Bader charges", "method": {"name": "r²SCAN, with Bader's analysis of the density", "program": "our DFT code", "known_error": "In our tests on over 100 crystals, our DFT code's and VASP's mean charges of an element differed by 0.01 e in the median, and by about 0.3 e at most, in perchlorates, where our DFT code's match a calculation with all the electrons."}, "notes": ["Sites are numbered by element in the order of the structure's list, and are given only where an element's atoms differ by 0.05 e or more.", "A Bader charge is not an oxidation state: in a salt it's usually smaller, and in an alloy it also counts how the atoms share the space.", "Our own script averages the atoms' charges, and gives any maximum of the density on a bond between two like atoms of a non-metal or metalloid to those atoms.", "The values leave out spin–orbit coupling."], "caution": "The crystal's structure or ground state is in some doubt; see the notes after the results.", "structure": {"cell": {"a": 4.107, "c": 19.958}, "sites": [["Mg", "3a", 0, 0, 0], ["Hg", "3a", 0, 0, 0.4967], ["S", "3a", 0, 0, 0.3685], ["S", "3a", 0, 0, 0.8772]], "relaxed_in": "r²SCAN", "starting_structure": "a calculated one from the Alexandria database"}, "values": {"mean_charges_e": {"Mg": 1.68, "Hg": 0.58, "S": -1.13}, "charges_of_unlike_sites_e": {"S1": -1.39, "S2": -0.87}, "mean_basin_volumes_Å3": {"Mg": 6.5, "Hg": 24.9, "S": 32.9}}, "ground_state": {"method": "r²SCAN", "program": "our DFT code", "energy_above_hull_meV_per_atom": 40, "magnetic_order": "none"}, "notes_on_the_results": {"notes": ["The remaining notes are on the crystal's structure and ground state.", "Another structure of this formula, one from Alexandria in space group Pna2_1, lies 5 meV per atom below the crystal.", "Without spin–orbit coupling, a narrow gap in r²SCAN of a compound of Sb, Te, Hg or Tl can be too wide as well as too narrow."]}, "run_times": {"this_property": ["Our DFT code, r²SCAN single point with Bader charges (4 atoms, 500 k-points): 8 s on 4 vCPUs (AMD EPYC)."]}}